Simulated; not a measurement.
{"formula": "Sc2CuAl", "space_group": "P4/mmm", "property": "relaxed structure and formation energy", "method": {"name": "r²SCAN", "program": "dft", "known_error": "On alloys and other crystals with few anions or none in our tests, it missed measured formation enthalpies by 0.05 eV per atom and volumes by 1.5% on average. Its competing phases and elements may have used one too. Put on one zero, their energies agreed within 0.13 meV per atom in nine of ten, but about one magnetic run in fifty ended in another state."}, "notes": ["A learned potential took the relaxation's first steps, and DFT finished it. No distortion of lower symmetry was looked for, except any that an order of spins or orbitals brings, so the crystal may be unstable against one.", "The hull is built from a list of measured and predicted phases of these elements, in the same method. Most of those were relaxed by a learned potential and then loosely by DFT, which in a few left the potential's cell as it was.", "In our tests the cohesive energies of 22 transition metals missed by 0.4 eV per atom on average, and a compound carries its elements' errors in proportion.", "The states at the Fermi level are averaged over about 0.1 eV.", "The formation energy is relative to hcp Sc (ferromagnetic in r²SCAN, unlike the real metal; the moments lower that metal by about 40 meV per Sc atom), fcc Cu and fcc Al."], "caution": "Some of these results are doubtful; see the notes after them.", "structure": {"cell": {"a": 3.247, "c": 6.915}, "sites": [["Sc", "2g", 0, 0, 0.2313], ["Cu", "1c", 0.5, 0.5, 0], ["Al", "1d", 0.5, 0.5, 0.5]], "relaxed_in": "r²SCAN", "before_relaxation": {"source": "a calculated one from the Alexandria database", "space_group": "P4/mmm", "cell": {"a": 3.263, "c": 6.933}, "sites": [["Sc", "2g", 0, 0, 0.2331], ["Cu", "1c", 0.5, 0.5, 0], ["Al", "1d", 0.5, 0.5, 0.5]]}}, "values": {"formation_energy_eV_per_atom": -0.38, "energy_above_hull_meV_per_atom": 13, "cohesive_energy_eV_per_atom": 4.27, "band_gap_eV": 0.0, "states_at_fermi_level_per_eV_per_atom": 0.63, "unenhanced_sommerfeld_coefficient_mJ_per_K2_per_mol_of_atoms": 1.47, "density_g_per_cm3": 4.11, "volume_Å3_per_atom": 18.23, "magnetic_order": "none", "dimensions_of_bonding": 3, "is_polar": false, "nearest_neighbours_Å": {"Sc–Cu": 2.8, "Sc–Al": 2.95}, "neighbours": {"Sc": "4 Cu at 2.80 Å, 4 Al at 2.95 Å and 5 Sc (1 at 3.20 and 4 at 3.25 Å)", "Cu": "8 Sc at 2.80 Å and 4 Cu at 3.25 Å", "Al": "8 Sc at 2.95 Å and 4 Al at 3.25 Å"}, "shortest_distances_of_other_pairs_Å": {"Cu–Al": 3.46}, "lowest_mixture_of_other_formulas": [{"formula": "Sc2Al", "space_group": "P6_3/mmc", "share_of_atoms": 0.375, "formation_energy_eV_per_atom": -0.376, "structure_is_from": "the Materials Project"}, {"formula": "ScCuAl", "space_group": "P-62m", "share_of_atoms": 0.375, "formation_energy_eV_per_atom": -0.493, "structure_is_by_analogy": true}, {"formula": "ScCu", "space_group": "Pm-3m", "share_of_atoms": 0.25, "formation_energy_eV_per_atom": -0.27, "structure_is_from": "the Materials Project"}], "energy_above_that_mixture_meV_per_atom": 13}, "notes_on_the_results": {"notes": ["Learned potentials relaxed some other structures of this formula and put them higher, and DFT didn't calculate them, so one may still be lower. The nearest is in space group Fm-3m, and is estimated to lie about 25 meV per atom higher.", "The relaxed crystal is itself among the listed phases, one from Alexandria.", "No lower state came from starting with parallel or opposed spins."]}, "run_times": {"relaxation_and_ground_state": ["The learned potential PET-MAD, first guess at the structure, which DFT may not use (4 atoms): 10 s on 4 vCPUs (AMD EPYC).", "r²SCAN single point, 11 runs: from 6 s (4 atoms, 432 k-points, light settings) to 14 s (8 atoms, 256 k-points, spin-polarised, light settings) on 4 vCPUs (AMD EPYC), summing to 1.7 min.", "r²SCAN relaxation (4 atoms, 512 k-points, 5 steps): 12 s on 4 vCPUs (AMD EPYC).", "r²SCAN relaxation (4 atoms, 2,800 k-points, 5 steps): 12 s on 16 vCPUs (AMD EPYC).", "r²SCAN single point with band energies (4 atoms, 576 k-points, bands at 269 k-points): 11 s on 4 vCPUs (AMD EPYC).", "Together these used 12 vCPU-minutes."]}}